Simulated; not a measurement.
{"formula": "Ba2LaIrO6", "space_group": "P4_2/m", "property": "altermagnetism and spin splitting", "method": {"name": "r²SCAN", "program": "dft", "known_error": "Its classing of a given order agreed with a second analysis for all 137 antiferromagnets in our tests, so it is as sure as the calculated order and structure."}, "notes": ["The values leave out spin–orbit coupling.", "The remaining notes are on the crystal's structure and ground state.", "The crystal's structure is within 0.1 Å of space group I4/m.", "The ground state's band edges weren't searched for again with spin–orbit coupling, so its gap with that may be too wide. The ground state's two gaps alone don't show whether spin–orbit coupling has inverted the bands.", "The magnetic orders were compared without spin–orbit coupling, which is strong on Ir, and can change which is lowest.", "r²SCAN can choose the wrong magnetic order, or give one to a crystal that really has none."], "caution": "The crystal's structure or ground state is in some doubt; see the notes after the results.", "structure": {"cell": {"a": 6.032, "c": 8.661}, "sites": [["Ba", "2e", 0, 0, 0.25], ["Ba", "2f", 0.5, 0.5, 0.25], ["La", "2c", 0, 0.5, 0], ["Ir", "2d", 0, 0.5, 0.5], ["O", "4i", 0, 0.5, 0.2697], ["O", "4j", 0.2347, 0.1948, 0], ["O", "4j", 0.3127, 0.7417, 0]], "relaxed_in": "r²SCAN", "starting_structure": "a calculated one from the Materials Project"}, "values": {"is_altermagnet": false, "largest_spin_moment_within_a_sphere_μB": 0.85, "best_other_order_less_best_altermagnet_meV_per_magnetic_atom": -45}, "ground_state": {"method": "r²SCAN", "program": "dft", "energy_above_hull_meV_per_atom": 0, "magnetic_order": "antiferromagnetic"}, "notes_on_the_results": {"notes": ["In the calculated order, spins are opposed in all of the Ir–Ir pairs at 6.03 Å and in half at 6.08 Å. The real crystal's pattern can be another.", "It isn't an altermagnet, since a translation takes one spin's atoms to the other's, which makes the two spins' bands the same at every k-point. Of the orders that were searched, the best altermagnet lies 45 meV per Ir higher. That compares the best order of each sort on the structure and k-points of the search's rougher runs, and so leaves out what each gains by relaxing.", "The remaining notes are on the crystal's structure and ground state.", "The crystal's relaxation began in space group P2_1/c with 20 atoms in the primitive cell, and ended within 0.03 Å of the higher symmetry of space group P4_2/m.", "Without a U, the gap in r²SCAN of a compound with moments on an open d shell can be several times too narrow.", "By the formula's charges, its Ir has four 5d electrons, and in an octahedron spin–orbit coupling usually leaves such an ion with no moment (J = 0). So the real crystal may well have no moments on Ir, and no order of them. In our tests K₂OsBr₆ and Ba₂YIrO₆ kept their moments even with the coupling, though both are really non-magnetic (Warzanowski et al., doi:10.1103/PhysRevB.108.125120, 2023; and Hammerath et al., arXiv:1707.06027, 2017)."]}}